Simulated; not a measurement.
{"formula": "SrPd2", "space_group": "P6_3/mmc", "property": "Bader charges", "method": {"name": "r²SCAN, with Bader's analysis of the density", "program": "our DFT code", "known_error": "In our tests on over 100 crystals, our DFT code's and VASP's mean charges of an element differed by 0.01 e in the median, and by about 0.3 e at most, in perchlorates, where our DFT code's match a calculation with all the electrons."}, "notes": ["Sites are numbered by element in the order of the structure's list, and are given only where an element's atoms differ by 0.05 e or more.", "A Bader charge is not an oxidation state: in a salt it's usually smaller, and in an alloy it also counts how the atoms share the space.", "Our own script averages the atoms' charges, and gives any maximum of the density on a bond between two like atoms of a non-metal or metalloid to those atoms.", "Electrons between the atoms, as in an electride, count as an atom's unless the density has a maximum there."], "structure": {"cell": {"a": 5.544, "c": 9.15}, "sites": [["Sr", "4f", "1/3", "2/3", 0.0662], ["Pd", "2a", 0, 0, 0], ["Pd", "6h", 0.8324, 0.6648, 0.25]], "relaxed_in": "r²SCAN", "starting_structure": "a calculated one from the Alexandria database"}, "values": {"mean_charges_e": {"Sr": 1.33, "Pd": -0.66}, "charges_of_unlike_sites_e": {"Pd1": -0.62, "Pd2": -0.68}, "mean_basin_volumes_Å3": {"Sr": 17.8, "Pd": 21.5}}, "ground_state": {"method": "r²SCAN", "program": "our DFT code", "energy_above_hull_meV_per_atom": 32, "magnetic_order": "none"}, "notes_on_the_results": {"notes": ["The remaining notes are on the crystal's structure and ground state.", "The crystal lies 32 meV per atom above another structure of this formula, a measured one (COD 2310982) in space group Fd-3m."]}, "run_times": {"this_property": ["Our DFT code, r²SCAN single point with Bader charges (12 atoms, 486 k-points): 41 s on 4 vCPUs (Intel Xeon)."]}}